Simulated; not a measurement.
{"formula": "Tl3YPu2Se6", "space_group": "C2/m", "property": "effective masses", "method": {"name": "r²SCAN+rVV10 without spin–orbit coupling or phonons, as the bare bands' conductivity masses, averaged over each edge's carriers at 300 K", "program": "The DFT code and BoltzTraP2 26.3.1"}, "notes": ["A carrier's mass is the harmonic mean over directions.", "The distance to the next band is the least at one k-point, among the states within 0.1 eV of the edge.", "The moments are held in their order, which a real crystal may have lost at 300 K. Another order, even of nearly the same energy, can halve or double a heavy mass.", "Values are capped at 50 mₑ. A heavier mass is only rough, and the interpolation's noise can make it far too light.", "In reality an actinide's 5f bands are much changed by spin–orbit coupling and by correlation, which are left out, so the figures for any edge that is made of them are only a rough guide.", "The remaining notes are on the crystal's structure and ground state.", "A partly filled 5f shell has several states in r²SCAN, and a calculation can end in one that is up to 0.1 eV per atom above the lowest, with another gap and another ranking of the magnetic orders.", "r²SCAN puts the filled 5f levels of plutonium too high and the empty ones too low, so the real gap may be much wider than r²SCAN's.", "With spin–orbit coupling a gap in r²SCAN+rVV10 is usually too narrow, so it needn't be nearer the real one than the gap without.", "r²SCAN+rVV10 can choose the wrong magnetic order, or give one to a crystal that really has none."], "caution": "Some of these results are doubtful; see the notes after them.", "values": {"electron_mass_mₑ": 13, "electron_masses_by_direction_mₑ": {"along a": 6.1, "normal to the ab plane": 29, "along b": 38}, "electron_density_of_states_mass_mₑ": 6.6, "effective_density_of_conduction_states_at_300_K_per_cm3": 4.3e+20, "distance_to_the_next_conduction_band_of_its_spin_eV": 0.02, "hole_mass_mₑ": 25, "hole_masses_by_direction_mₑ": {"along b": 19, "at 5° from the normal to the bc plane": 19, "at 5° from c": "over 50"}, "hole_density_of_states_mass_mₑ": 9.3, "effective_density_of_valence_states_at_300_K_per_cm3": 7.1e+20, "distance_to_the_next_valence_band_of_its_spin_eV": 0.0}, "structure": {"cell": {"a": 7.279, "b": 12.725, "c": 8.015, "beta": 107.89}, "sites": [["Tl", "2a", 0, 0, 0], ["Tl", "4g", 0, 0.3318, 0], ["Y", "2d", 0, 0.5, 0.5], ["Pu", "4h", 0, 0.1665, 0.5], ["Se", "4i", 0.2411, 0, 0.7088], ["Se", "8j", 0.2332, 0.3362, 0.7075]], "relaxed_in": "r²SCAN+rVV10", "starting_structure": "a calculated one from the Alexandria database"}, "ground_state": {"method": "r²SCAN+rVV10", "program": "dft", "energy_above_hull_meV_per_atom": 0, "magnetic_order": "antiferromagnetic", "kind_of_order_is_decided_in_this_method": false}, "notes_on_the_results": {"notes": ["Holes: 19.1 mₑ along b, 19.3 at 5° from the normal to the bc plane and 57 at 5° from c, with a harmonic mean of 24.6. Their density-of-states mass, with all bands and valleys, is 9.33 mₑ. At the edge's own wavevector, the next band of its spin lies 0.05 eV lower. Among the states within 0.1 eV of the edge, that vertical distance falls to zero.", "The gap of these bands, 0.84 eV, is well under HSE06's, 1.98, so their edges may be other states than the real ones, or have other shapes.", "The magnetic cell is twice as large as the crystal's primitive cell. That folds the bands, so the next band can be the same one, brought from another wavevector.", "The remaining notes are on the crystal's structure and ground state.", "The ground state's moments on plutonium are the spins alone, without the orbital moments that spin–orbit coupling brings. The real moments on plutonium, and their order, may be quite different, or they may vanish.", "The ground state's band edges weren't searched for again with spin–orbit coupling, so its gap with that may be too wide."], "on_the_method": {"known_error": "We have no test on magnets or on bands as narrow as its electrons' and holes', whose masses depend strongly on the functional, and whose real carriers often hop as small polarons."}}, "run_times": {"this_property": ["r²SCAN+rVV10 single point with band energies, 5 runs (24 atoms, 72 k-points, spin-polarised): from 1.8 min (bands at 73 k-points) to 21 min (bands at 320 k-points) on 16 vCPUs, summing to 36 min.", "BoltzTraP2, band interpolation and Boltzmann transport (24 atoms, 22 bands, 205 irreducible k-points): 5 s on 4 vCPUs (Intel Xeon).", "Together these used 9.5 vCPU-hours."]}}